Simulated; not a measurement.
{"material": "amorphous Ti₅₁Nb₃₉Si₁₀ oxide", "nominal_atomic_percent": {"Nb": 12.21, "O": 68.7, "Si": 3.13, "Ti": 15.96}, "how_its_cells_were_made": "The learned potential PET-MAD-S 1.6 cooled 6 melts of about 98 atoms (starting temperature 3200 to 3600 K) at 70 to 79 K/ps, with its pressure corrected to DFT's, to 45% of their starting temperature, and then to 300 K in a few ps. VASP, in r²SCAN+rVV10 without spin, then relaxed each glass's atoms and volume at 0 K. Springs kept the hot anions from pairing. So fast a quench leaves more disorder than a real glass has, and the composition may really crystallise or unmix.", "cell": "Number 5 of 6. One cell's values scatter about the glass's.", "atoms_in_the_cell": {"Nb": 12, "O": 68, "Si": 3, "Ti": 16}, "structure": {"method": "A learned potential's quench, last relaxed in r²SCAN+rVV10 by our DFT code.", "cubic_cell_side_angstrom": 11.031, "positions_angstrom": {"Nb": [[2.1, 9.22, 1.1], [3.69, 3.51, 4.19], [2.47, 8.58, 6.5], [7.76, 7.54, 5.8], [9.43, 9.23, 0.15], [2.93, 4.99, 7.65], [7.98, 3.53, 0.82], [0.1, 4.94, 9.66], [4.89, 1.95, 7.18], [5.49, 9.64, 6.7], [5.42, 6.16, 10.27], [9.09, 2.46, 9.04]], "O": [[4.23, 7.24, 4.06], [10.37, 1.19, 9.9], [5.78, 7.64, 6.77], [3.41, 3.25, 7.96], [3.67, 2.73, 2.45], [0.95, 8.87, 7.54], [10.38, 0.76, 3.4], [11.03, 6.22, 2.87], [10.49, 3.48, 3.61], [1.98, 10.5, 2.5], [1.0, 2.09, 1.96], [5.77, 2.11, 9.0], [6.54, 2.89, 1.87], [4.07, 3.24, 0.09], [0.21, 9.55, 0.6], [8.7, 6.92, 3.9], [7.73, 2.09, 10.53], [9.88, 8.76, 9.3], [8.23, 8.46, 7.62], [2.8, 9.67, 10.49], [6.43, 4.7, 0.22], [4.43, 5.92, 1.0], [3.98, 4.85, 5.81], [6.48, 7.38, 2.06], [1.06, 3.46, 10.64], [1.97, 4.72, 1.67], [8.09, 10.45, 10.74], [3.84, 9.12, 8.0], [10.09, 6.16, 8.65], [9.35, 2.48, 1.61], [10.92, 3.24, 8.55], [8.56, 5.15, 1.94], [2.4, 1.42, 10.63], [1.85, 7.36, 1.43], [1.76, 5.57, 9.09], [8.12, 0.92, 8.37], [0.03, 5.85, 0.29], [6.98, 9.23, 5.42], [1.47, 7.7, 5.12], [4.44, 5.53, 8.91], [7.02, 6.35, 9.38], [3.98, 2.15, 5.41], [1.29, 10.76, 5.46], [3.95, 8.83, 1.77], [8.61, 3.41, 7.47], [8.68, 7.41, 11.01], [1.35, 4.66, 6.72], [0.13, 2.13, 5.87], [5.15, 0.18, 10.67], [10.39, 5.43, 5.2], [8.06, 6.08, 7.1], [5.1, 8.04, 10.37], [9.17, 4.06, 10.25], [4.95, 4.69, 3.3], [1.91, 3.94, 4.3], [3.24, 6.91, 6.86], [10.89, 8.96, 3.54], [10.16, 10.85, 6.9], [8.87, 8.86, 1.94], [6.59, 6.04, 5.12], [3.91, 9.58, 5.63], [6.02, 3.5, 6.77], [6.09, 10.05, 8.59], [5.81, 0.5, 6.42], [9.8, 8.05, 5.89], [1.29, 0.95, 7.9], [8.09, 3.99, 4.68], [3.86, 0.78, 8.36]], "Si": [[10.57, 2.17, 2.62], [0.98, 5.99, 1.6], [0.48, 0.7, 6.54]], "Ti": [[4.86, 6.46, 5.53], [4.23, 1.62, 10.0], [0.63, 10.54, 3.71], [4.64, 7.3, 2.27], [10.11, 9.15, 7.46], [0.44, 3.87, 5.37], [7.53, 4.39, 6.39], [2.25, 2.98, 0.97], [10.86, 7.36, 4.44], [8.59, 7.12, 8.92], [8.22, 7.17, 1.94], [9.25, 4.95, 3.74], [6.98, 0.47, 9.67], [4.48, 9.59, 9.65], [0.95, 1.83, 9.48], [5.08, 3.98, 1.55]]}}, "density": {"method": "The volume that VASP's r²SCAN+rVV10 gave after the learned potential's quench.", "known_error": "It was 4% from the measured density (root mean square) in 45 oxide glasses and dense films.", "g_per_cm3": 3.78}, "thermal_conductivity": {"method": "Calculated by the harmonic theory of Allen and Feldman, in r²SCAN+rVV10 without spin, by our plane-wave PAW DFT code. That relaxed the cell's atoms again at its volume, to 0.003 eV/Å, and found its force constants by perturbation theory, at 500 eV and Γ. They were interpolated to 4×4×4 wavevectors, with the long-ranged forces of the Born charges. A mode's diffusivity sums its couplings to the others by the heat flux, and we gave that sum's delta function a Gaussian's standard deviation of 1.2 meV, which is four spacings of the lower half of the modes. The modes have Bose–Einstein statistics, and the structure is frozen at every temperature. Anharmonicity, the long free paths of sound waves, any electrons' heat and a film's interfaces are left out.", "known_error": "It usually reads low, and it failed its check on films. For about 55 bulk oxide glasses at room temperature, it gave a median 0.8 of the measured value, and 0.65 to 1.1 for eight in ten. About a quarter of those were measured as diffusivities, which we multiplied by our own heat capacities. For 19 oxide and nitride films the median was 0.8 too, but that range was 0.5 to 1.6, and it predicted the changes between one laboratory's films no better than assuming none. In–Zn and In–Ga–Zn oxides read 0.45 to 0.75, and no oxide of Hf or Zr could be checked. Other temperatures are nearly unchecked, and the cold values can be much lower still, as Si₃N₄'s was at 100 K.", "at_300_k_w_per_m_k": 0.893, "along_x_y_and_z_at_300_k_w_per_m_k": [1.02, 0.8, 0.86], "by_temperature_w_per_m_k": {"100 K": 0.441, "150 K": 0.613, "200 K": 0.737, "250 K": 0.827, "300 K": 0.893, "400 K": 0.979, "500 K": 1.03, "600 K": 1.06}}, "dielectric_response": {"method": "Perturbation theory in r²SCAN+rVV10 by our DFT code, on a shifted 2×2×2 mesh, with the ions' part from the harmonic modes at Γ. One soft mode can dominate that part in a cell.", "known_error": "These weren't themselves checked against measurements. In 356 oxide cells both constants were a median 2% above those of a method in VASP, whose static constant erred by about 25% against measured oxides. That one was 1.6 to 1.8 times too high for five of nine films with much La or Zr, and only 0.4 to 0.6 of the four highest measured constants, those of Nb₂O₅, SrTa₂O₆, LaLuO₃ and a bismuth borate.", "electronic_dielectric_constant": 4.53, "static_dielectric_constant": 23.6, "mean_born_charges_e": {"Nb": 6.43, "O": -2.5, "Si": 4.28, "Ti": 5.02}}, "run_times": ["r²SCAN+rVV10 relaxation, perturbation theory with a field and Allen–Feldman sums in our DFT code (99 atoms): 475 s on 16 vCPUs (AMD EPYC)."]}